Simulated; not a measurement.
{"formula": "Sc3RuZn2", "space_group": "P4/mmm", "property": "electric field gradients and quadrupole couplings", "method": {"name": "r²SCAN", "program": "dft", "known_error": "In our tests on 74 crystals, 83 quadrupole couplings of various elements lay typically 10% from the measured ones, and within 25% four times in five, though small ones can be far off."}, "notes": ["The gradients are for atoms at rest. Vzz is the tensor's principal value of largest size. A coupling is the size of eQVzz/h, for the isotope's tabulated quadrupole moment Q (Stone, IAEA, INDC(NDS)-0833, 2021). A site's number counts its element's sites in the structure's order."], "caution": "Some of these results are doubtful; see the notes after them.", "structure": {"cell": {"a": 3.282, "c": 9.913}, "sites": [["Sc", "1a", 0, 0, 0], ["Sc", "2g", 0, 0, 0.3475], ["Ru", "1d", 0.5, 0.5, 0.5], ["Zn", "2h", 0.5, 0.5, 0.173]], "relaxed_in": "r²SCAN", "starting_structure": "a calculated one from the Alexandria database"}, "values": {"sites": {"Sc1": {"Vzz_1e21_V_per_m2": -0.44, "asymmetry": 0.0, "Vzz_axis": "along c", "isotope": "45Sc", "quadrupole_coupling_size_MHz": 2.34, "highest_NQR_line_MHz": 0.501}, "Sc2": {"Vzz_1e21_V_per_m2": 0.32, "asymmetry": 0.0, "Vzz_axis": "along c (towards a neighbouring Sc)", "isotope": "45Sc", "quadrupole_coupling_size_MHz": 1.71, "highest_NQR_line_MHz": 0.366}, "Ru": {"Vzz_1e21_V_per_m2": 4.84, "asymmetry": 0.0, "isotope": "101Ru", "quadrupole_coupling_size_MHz": 53.8, "highest_NQR_line_MHz": 16.1}, "Zn": {"Vzz_1e21_V_per_m2": -0.5, "asymmetry": 0.0, "isotope": "67Zn", "quadrupole_coupling_size_MHz": 1.46, "highest_NQR_line_MHz": 0.439}}}, "ground_state": {"method": "r²SCAN", "program": "dft", "energy_above_hull_meV_per_atom": 0, "magnetic_order": "none"}, "notes_on_the_results": {"notes": ["At Ru and Zn, a coarser mesh of k-points may change the gradient by up to a quarter, or by 0.04 × 10²¹ V/m² where it is small."]}, "run_times": {"this_property": ["r²SCAN single point with electric field gradients (6 atoms, 3,888 k-points): 13 s on 16 vCPUs (AMD EPYC).", "r²SCAN single point with electric field gradients (6 atoms, 1,800 k-points): 18 s on 4 vCPUs (AMD EPYC).", "Together these used 4.7 vCPU-minutes."]}}